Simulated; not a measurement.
{"series": "Capture at the levels of B_C–Ge_Si in 4H-SiC", "what_changes": "the charge", "about": "These values are gathered from the members' own records, and the series may have further members that aren't given here. A pair of members is compared in the methods that have both. The methods disagree on it if two put it in opposite orders, each by more than any stated margin, and it's otherwise too close to tell if one is within that margin. Signs are counted likewise. A percentage is null where the mean size is within the margin. Agreement between methods doesn't show that they're right.", "quantities": [{"quantity": "the level above the valence band, in eV", "methods_and_checks": ["DFT, in supercells of 120 to 224 sites, with the screened hybrid HSE06, r²SCAN with 1/ε∞ of exact exchange (DD-r²SCAN), the middle-range hybrid HISS and plain r²SCAN. Each has its own band edges and its own curves, along the line between the two charges' minima. A small v is a vacancy. HSE06's levels passed their lab check, missing 55 measured ones, mostly in Si, Ge and GaN, by 0.13 eV on average (10% of the gap), while HISS's and r²SCAN's failed it. HSE06's differences within a host missed by 0.14 eV, nearly their own mean size, its only three in oxides were about 0.4 eV too shallow, and no gate oxide or silicon nitride was checked."], "members": [{"member": "(+1/0)", "note": "It lies on the hexagonal site of Si and the quasi-cubic site of C. Its own record has further notes. It's outside the gap in r²SCAN.", "HSE06": 0.1, "DD-r²SCAN": 0.24, "HISS": 0.26, "r²SCAN": -0.08}, {"member": "(0/-1)", "note": "It lies on the hexagonal site of Si and the quasi-cubic site of C.", "HSE06": 0.61, "DD-r²SCAN": 0.76, "HISS": 0.82, "r²SCAN": 0.37}], "agreement": {"margin": 0.03, "all methods": {"on_each_pair's_order": {"disagree": 0}}, "DD-r²SCAN against HSE06": {"on_each_member's_sign": {"agree": 2, "disagree": 0}, "on_each_pair's_order": {"disagree": 0}, "mean_difference": 0.145, "mean_absolute_difference_as_percent_of_the_mean_size": 40.8, "mean_absolute_difference_in_changes_between_members_as_percent_of_their_mean_size": 2.0}, "HISS against HSE06": {"on_each_member's_sign": {"agree": 2, "disagree": 0}, "on_each_pair's_order": {"disagree": 0}, "mean_difference": 0.185, "mean_absolute_difference_as_percent_of_the_mean_size": 52.1, "mean_absolute_difference_in_changes_between_members_as_percent_of_their_mean_size": 9.8}, "r²SCAN against HSE06": {"on_each_pair's_order": {"disagree": 0}, "mean_difference": -0.21, "mean_absolute_difference_as_percent_of_the_mean_size": 59.2, "mean_absolute_difference_in_changes_between_members_as_percent_of_their_mean_size": 11.8}}}, {"quantity": "the mean of the two charges' relaxation energies, in eV", "methods_and_checks": ["DFT, in supercells of 120 to 224 sites, with the screened hybrid HSE06, r²SCAN with 1/ε∞ of exact exchange (DD-r²SCAN), the middle-range hybrid HISS and plain r²SCAN. Each has its own band edges and its own curves, along the line between the two charges' minima. A small v is a vacancy. These missed their lab check: 20 in HSE06, mostly in GaN, were too large by 0.17 eV on average (53% of their mean), as an offset and not a factor, though changes within a host were good to 28%."], "members": [{"member": "(+1/0)", "note": "It lies on the hexagonal site of Si and the quasi-cubic site of C. Its own record has further notes.", "HSE06": 0.31, "DD-r²SCAN": 0.31, "HISS": 0.42, "r²SCAN": 0.19}, {"member": "(0/-1)", "note": "It lies on the hexagonal site of Si and the quasi-cubic site of C. r²SCAN's rests on an extended curve.", "HSE06": 0.36, "DD-r²SCAN": 0.38, "HISS": 0.46, "r²SCAN": 0.26}], "agreement": {"margin": 0.03, "all methods": {"on_each_member's_sign": {"agree": 2, "disagree": 0}, "on_each_pair's_order": {"disagree": 0}}, "DD-r²SCAN against HSE06": {"on_each_member's_sign": {"agree": 2, "disagree": 0}, "on_each_pair's_order": {"disagree": 0}, "mean_difference": 0.01, "mean_absolute_difference_as_percent_of_the_mean_size": 3.0, "mean_absolute_difference_in_changes_between_members_as_percent_of_their_mean_size": 40.0}, "HISS against HSE06": {"on_each_member's_sign": {"agree": 2, "disagree": 0}, "on_each_pair's_order": {"disagree": 0}, "mean_difference": 0.105, "mean_absolute_difference_as_percent_of_the_mean_size": 31.3, "mean_absolute_difference_in_changes_between_members_as_percent_of_their_mean_size": 20.0}, "r²SCAN against HSE06": {"on_each_member's_sign": {"agree": 2, "disagree": 0}, "on_each_pair's_order": {"disagree": 0}, "mean_difference": -0.11, "mean_absolute_difference_as_percent_of_the_mean_size": 32.8, "mean_absolute_difference_in_changes_between_members_as_percent_of_their_mean_size": 40.0}}}, {"quantity": "the classical barrier to capturing a hole, in eV, where the level is in the gap and the curves give one under 2.5", "methods_and_checks": ["DFT, in supercells of 120 to 224 sites, with the screened hybrid HSE06, r²SCAN with 1/ε∞ of exact exchange (DD-r²SCAN), the middle-range hybrid HISS and plain r²SCAN. Each has its own band edges and its own curves, along the line between the two charges' minima. A small v is a vacancy. These missed their lab check: half of 16 in HSE06 were 0.12 to 2.3 eV where the measured activation energy is under 0.09, so a high one doesn't show that the real capture is slow."], "members": [{"member": "(+1/0)", "note": "It lies on the hexagonal site of Si and the quasi-cubic site of C. Its own record has further notes.", "HSE06": 0.03, "DD-r²SCAN": 0.0, "HISS": 0.01}, {"member": "(0/-1)", "note": "It lies on the hexagonal site of Si and the quasi-cubic site of C. HSE06's, DD-r²SCAN's, HISS's and r²SCAN's rest on an extended curve.", "HSE06": 0.09, "r²SCAN": 0.03}]}]}